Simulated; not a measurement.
{"series": "Capture at the levels of As_Hf in monoclinic HfO₂", "what_changes": "the charge", "about": "These values are gathered from the members' own records, and the series may have further members that aren't given here. A pair of members is compared in the methods that have both. The methods disagree on it if two put it in opposite orders, each by more than any stated margin, and it's otherwise too close to tell if one is within that margin. Signs are counted likewise. A percentage is null where the mean size is within the margin. Agreement between methods doesn't show that they're right.", "quantities": [{"quantity": "the level above the valence band, in eV", "methods_and_checks": ["DFT, in supercells of 120 to 224 sites, with the screened hybrid HSE06, r²SCAN with 1/ε∞ of exact exchange (DD-r²SCAN), the middle-range hybrid HISS and plain r²SCAN. Each has its own band edges and its own curves, along the line between the two charges' minima. A small v is a vacancy. HSE06's levels passed their lab check, missing 55 measured ones, mostly in Si, Ge and GaN, by 0.13 eV on average (10% of the gap), while HISS's and r²SCAN's failed it. HSE06's differences within a host missed by 0.14 eV, nearly their own mean size, its only three in oxides were about 0.4 eV too shallow, and no gate oxide or silicon nitride was checked."], "members": [{"member": "(+1/0)", "note": "0 is never the stable charge.", "HSE06": 2.82, "DD-r²SCAN": 3.21, "HISS": 3.44, "r²SCAN": 1.91}, {"member": "(0/-1)", "note": "0 is never the stable charge.", "HSE06": 1.88, "DD-r²SCAN": 2.3, "HISS": 2.34}, {"member": "(-2/-3)", "note": "-2 is never the stable charge. -3 is never the stable charge. Its own record has further notes.", "HSE06": 5.11, "DD-r²SCAN": 5.66, "HISS": 5.87, "r²SCAN": 4.29}, {"member": "(-3/-4)", "note": "-3 is never the stable charge. -4 is never the stable charge. Its own record has further notes. In As_Hf(-4), As has left its site. It's outside the gap in r²SCAN.", "HSE06": 5.64, "DD-r²SCAN": 6.0, "HISS": 6.29, "r²SCAN": 4.78}, {"member": "(-4/-5)", "note": "-4 is never the stable charge. Its own record has further notes. In As_Hf(-4), As has left its site. In As_Hf(-5), As has left its site.", "HSE06": 4.6, "DD-r²SCAN": 5.11, "HISS": 5.28, "r²SCAN": 3.83}]}, {"quantity": "the mean of the two charges' relaxation energies, in eV", "methods_and_checks": ["DFT, in supercells of 120 to 224 sites, with the screened hybrid HSE06, r²SCAN with 1/ε∞ of exact exchange (DD-r²SCAN), the middle-range hybrid HISS and plain r²SCAN. Each has its own band edges and its own curves, along the line between the two charges' minima. A small v is a vacancy. These missed their lab check: 20 in HSE06, mostly in GaN, were too large by 0.17 eV on average (53% of their mean), as an offset and not a factor, though changes within a host were good to 28%."], "members": [{"member": "(+1/0)", "note": "0 is never the stable charge.", "HSE06": 2.11, "DD-r²SCAN": 2.29, "HISS": 2.44, "r²SCAN": 1.88}, {"member": "(0/-1)", "note": "0 is never the stable charge.", "HSE06": 1.11, "DD-r²SCAN": 1.18, "HISS": 1.26, "r²SCAN": 0.96}, {"member": "(-2/-3)", "note": "-2 is never the stable charge. -3 is never the stable charge. Its own record has further notes.", "HSE06": 1.24, "DD-r²SCAN": 1.28, "HISS": 1.35, "r²SCAN": 1.11}, {"member": "(-3/-4)", "note": "-3 is never the stable charge. -4 is never the stable charge. Its own record has further notes. In As_Hf(-4), As has left its site. HSE06's, DD-r²SCAN's, HISS's and r²SCAN's rest on an extended curve."}, {"member": "(-4/-5)", "note": "-4 is never the stable charge. Its own record has further notes. In As_Hf(-4), As has left its site. In As_Hf(-5), As has left its site.", "HSE06": 0.87, "DD-r²SCAN": 0.89, "HISS": 0.92, "r²SCAN": 0.82}]}, {"quantity": "the classical barrier to capturing an electron, in eV, where the level is in the gap and the curves give one under 2.5", "methods_and_checks": ["DFT, in supercells of 120 to 224 sites, with the screened hybrid HSE06, r²SCAN with 1/ε∞ of exact exchange (DD-r²SCAN), the middle-range hybrid HISS and plain r²SCAN. Each has its own band edges and its own curves, along the line between the two charges' minima. A small v is a vacancy. These missed their lab check: half of 16 in HSE06 were 0.12 to 2.3 eV where the measured activation energy is under 0.09, so a high one doesn't show that the real capture is slow."], "members": [{"member": "(+1/0)", "note": "0 is never the stable charge. HSE06's, DD-r²SCAN's, HISS's and r²SCAN's rest on an extended curve.", "r²SCAN": 0.09}, {"member": "(0/-1)", "note": "0 is never the stable charge."}, {"member": "(-2/-3)", "note": "-2 is never the stable charge. -3 is never the stable charge. Its own record has further notes.", "HSE06": 0.09, "DD-r²SCAN": 0.03, "HISS": 0.09}, {"member": "(-3/-4)", "note": "-3 is never the stable charge. -4 is never the stable charge. Its own record has further notes. In As_Hf(-4), As has left its site. DD-r²SCAN's and HISS's rest on an extended curve."}, {"member": "(-4/-5)", "note": "-4 is never the stable charge. Its own record has further notes. In As_Hf(-4), As has left its site. In As_Hf(-5), As has left its site.", "HSE06": 0.02, "HISS": 0.04, "r²SCAN": 0.0}]}, {"quantity": "the classical barrier to capturing a hole, in eV, where the level is in the gap and the curves give one under 2.5", "methods_and_checks": ["DFT, in supercells of 120 to 224 sites, with the screened hybrid HSE06, r²SCAN with 1/ε∞ of exact exchange (DD-r²SCAN), the middle-range hybrid HISS and plain r²SCAN. Each has its own band edges and its own curves, along the line between the two charges' minima. A small v is a vacancy. These missed their lab check: half of 16 in HSE06 were 0.12 to 2.3 eV where the measured activation energy is under 0.09, so a high one doesn't show that the real capture is slow."], "members": [{"member": "(+1/0)", "note": "0 is never the stable charge.", "r²SCAN": 0.01}, {"member": "(0/-1)", "note": "0 is never the stable charge. HSE06's and r²SCAN's rest on an extended curve.", "r²SCAN": 0.05}, {"member": "(-2/-3)", "note": "-2 is never the stable charge. -3 is never the stable charge. Its own record has further notes. HSE06's is over 2.5."}, {"member": "(-3/-4)", "note": "-3 is never the stable charge. -4 is never the stable charge. Its own record has further notes. In As_Hf(-4), As has left its site. HSE06's is not found, as the level stops moving."}, {"member": "(-4/-5)", "note": "-4 is never the stable charge. Its own record has further notes. In As_Hf(-4), As has left its site. In As_Hf(-5), As has left its site. HSE06's is over 2.5."}]}]}